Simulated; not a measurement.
{"formula": "CaAgF5", "space_group": "P-1", "property": "electronic permittivity and Born charges", "method": {"name": "HSE06 perturbation theory, with the ions held, on the structure from r²SCAN, in its magnetic order", "program": "dft", "known_error": "In our tests of HSE06 on 15 magnetic insulators, beside four in which it gave no value or didn't finish, the electronic permittivity was typically 6% from the measured one, and no crystal's mean error was much over 10%, except in two compounds of Eu, whose values were 20 and 51% too high, but no tested crystal had a moment on a 4d or 5d metal."}, "notes": ["The indices and the reflectance, at normal incidence, hold well below the gap and above the vibrations, and the polarisability is by Clausius and Mossotti's relation. A single permittivity is a mean over directions, and the single index and the reflectance follow from the mean electronic permittivity. The principal indices are listed lowest first, and the birefringence is their spread.", "Tensors have x along a and y in the plane of a and b, and a Born tensor is that of the atom at its site's listed position, with a row for each direction of the field. An element's sites are numbered in the structure's order.", "The structure's stability wasn't tested in HSE06.", "The remaining notes are on the crystal's structure and ground state.", "r²SCAN can choose the wrong magnetic order, or give one to a crystal that really has none."], "caution": "Some of these results are doubtful; see the notes after them.", "values": {"electronic_permittivity": 2.63, "refractive_index": 1.62, "principal_refractive_indices": [1.545, 1.639, 1.679], "birefringence": 0.134, "reflectance_below_the_gap": 0.056, "electronic_polarisability_Å3_per_formula_unit": 9.54, "electronic_permittivity_tensor": [[2.74, 0.09, 0.02], [0.09, 2.68, -0.15], [0.02, -0.15, 2.47]], "born_charges_e": [{"site": "Ag1", "mean": 2.77, "tensor": [[3.02, 0.26, -0.04], [0.1, 2.74, -0.26], [-0.2, -0.4, 2.54]]}, {"site": "Ag2", "mean": 2.59, "tensor": [[2.68, -0.12, 0.12], [0.08, 2.68, -0.19], [0.29, -0.03, 2.42]]}, {"site": "Ca", "mean": 2.78, "tensor": [[3.07, 0.12, 0.21], [-0.03, 2.87, -0.21], [0.11, -0.43, 2.38]]}, {"site": "F1", "mean": -1.08, "tensor": [[-0.96, -0.27, 0.56], [-0.15, -0.79, -0.12], [0.64, 0.03, -1.49]]}, {"site": "F2", "mean": -1.01, "tensor": [[-1.27, 0.69, -0.53], [0.62, -0.87, 0.36], [-0.57, 0.41, -0.89]]}, {"site": "F3", "mean": -1.15, "tensor": [[-1.67, 0.62, -0.59], [0.7, -0.97, 0.39], [-0.57, 0.35, -0.81]]}, {"site": "F4", "mean": -1.15, "tensor": [[-0.95, -0.62, -0.02], [-0.6, -1.73, -0.3], [0.01, -0.21, -0.77]]}, {"site": "F5", "mean": -1.06, "tensor": [[-1.06, -0.61, 0.35], [-0.64, -1.22, 0.12], [0.34, 0.07, -0.9]]}]}, "structure": {"cell": {"a": 5.639, "b": 5.812, "c": 7.967, "alpha": 107.95, "beta": 95.84, "gamma": 110.07}, "sites": [["Ag", "1a", 0, 0, 0], ["Ag", "1g", 0, 0.5, 0.5], ["Ca", "2i", 0.4634, 0.228, 0.7636], ["F", "2i", 0.1171, 0.8868, 0.7627], ["F", "2i", 0.2172, 0.3749, 0.6156], ["F", "2i", 0.2545, 0.8933, 0.1275], ["F", "2i", 0.3062, 0.3511, 0.038], ["F", "2i", 0.3083, 0.761, 0.4704]], "relaxed_in": "r²SCAN", "starting_structure": "a calculated one from the Materials Project"}, "ground_state": {"method": "r²SCAN", "program": "dft", "energy_above_hull_meV_per_atom": 77, "magnetic_order": "antiferromagnetic", "kind_of_order_is_decided_in_this_method": false}, "notes_on_the_results": {"notes": ["Where the gap without exact exchange is narrow or closed, as it is here, HSE06's electronic permittivity can be far off.", "The remaining notes are on the crystal's structure and ground state.", "Started from a learned potential's guess instead, DFT relaxes the crystal into another form, with space group P-1 and 13.68 Å³ per atom, which is 22 meV per atom lower, and which the energy above the hull doesn't count.", "Another structure of this formula, one from the Materials Project in space group P-1 too but 13% smaller in volume, lies 13 meV per atom below the crystal.", "Without a U, the gap in r²SCAN of a compound with moments on an open d shell can be several times too narrow."]}, "run_times": {"this_property": ["HSE06 single point (28 atoms, 24 k-points, spin-polarised): 2.0 min on 16 vCPUs (Intel Xeon).", "HSE06 DFPT permittivity and Born charges with their ground state (28 atoms, 24 k-points, spin-polarised): 98 min on 32 vCPUs (Intel Xeon).", "Together these used 53 vCPU-hours."]}}